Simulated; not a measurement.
{"formula": "Fe2NiGa", "space_group": "I4/mmm", "property": "plasma frequency and Fermi velocity", "method": {"name": "r²SCAN", "program": "The DFT code and BoltzTraP2 26.3.1", "known_error": "In our tests on 28 metals, its plasma frequencies missed the measured ones by 13% in the median and were mostly too high, most of all in the magnets Fe and FeSn, at 1.7 and 2.6 times the measured."}, "notes": ["BoltzTraP2 interpolated the bands from 957 irreducible k-points. The sums over the Fermi surface are at 300 K, without spin–orbit coupling. The plasma frequency is Drude's, unscreened. All electrons are taken to have one mean free path λ, which isn't calculated. Correlations that make electrons heavier are left out.", "These are the figures of the magnetic order that is given, and can change much with that order.", "The remaining notes are on the crystal's structure and ground state.", "r²SCAN puts the magnetic metals Cr, Fe and Co too low in energy beside many of their compounds, so one that has been made can seem unstable, most of all where that element is among its competing phases.", "r²SCAN can give a metal moments that are too large, or that the real one lacks, and can choose the wrong order."], "caution": "The crystal's structure or ground state is in some doubt; see the notes after the results.", "values": {"plasma_frequency_eV": 6.0, "rms_fermi_velocity_1e5_m_per_s": 4.01, "resistivity_times_mean_free_path_1e-16_ohm_m2": 8.03, "lowest_plasma_frequency_eV": 5.86, "highest_plasma_frequency_eV": 6.26, "resistivity_times_mean_free_path_along_best_axis_1e-16_ohm_m2": 8.01, "resistivity_times_mean_free_path_along_worst_axis_1e-16_ohm_m2": 8.07, "spin_polarisation_of_current_percent": 60}, "structure": {"cell": {"a": 3.521, "c": 7.674}, "sites": [["Fe", "4d", 0, 0.5, 0.25], ["Ni", "2a", 0, 0, 0], ["Ga", "2b", 0, 0, 0.5]], "relaxed_in": "r²SCAN", "starting_structure": "a calculated one from the Alexandria database"}, "ground_state": {"method": "r²SCAN", "program": "dft", "energy_above_hull_meV_per_atom": 66, "magnetic_order": "ferromagnetic"}, "notes_on_the_results": {"notes": ["The plasma frequency is 5.86 eV in the ab plane and 6.26 along c, with a root mean square of 6.00.", "The resistivity times λ is 8.01 × 10⁻¹⁶ Ω m² in the ab plane and 8.07 along c, with a harmonic mean of 8.03.", "The mean plasma frequency is 5.37 eV for the majority spin and 2.68 eV for the minority spin, which add in squares. In these sums the two spins have 0.15 and 0.87 states per eV and atom, with root-mean-square velocities of 9.33 and 1.94 × 10⁵ m/s. With one relaxation time, the current's spin polarisation is 60%, in favour of the majority spin.", "The remaining notes are on the crystal's structure and ground state.", "Another structure of this formula, one from OQMD in space group F-43m, lies 38 meV per atom below the crystal."]}, "run_times": {"this_property": ["r²SCAN single point with band energies, 5 runs (4 atoms, 4,800 k-points, spin-polarised): from 8 s (bands at 320 k-points) to 31 s (bands at 957 k-points) on 16 vCPUs, summing to 80 s.", "BoltzTraP2, band interpolation and Boltzmann transport, 3 runs (4 atoms, 8 bands): from 18 s (153 irreducible k-points) to 21 s (957 irreducible k-points) on 4 vCPUs (AMD EPYC), summing to 59 s.", "Together these used 25 vCPU-minutes."]}}